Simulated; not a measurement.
{"material": "amorphous Hf₄₅Al₃₃La₂₂ oxide", "family": "amorphous high-κ oxides", "design": {"base": "Hf", "second": "La", "second_percent": 22, "third": "Al", "third_percent": 33, "fourth": null, "fourth_percent": 0, "nitrogen": 0}, "nominal_atomic_percent": {"Al": 12.11, "Hf": 16.51, "La": 8.07, "O": 63.3}, "method": "One cell of this glass, which learned potentials quenched from the melt and DFT then relaxed. One cell's values scatter about the glass's. Springs kept the hot anions from pairing. So fast a quench leaves more disorder than a real glass has, and the composition may really crystallise or unmix. VASP then calculated the cells in r²SCAN+rVV10 at one k-point, without spin. A cell counts as relaxed if no force is over 0.15 eV/Å. A learned potential proposes how the ions follow a strain or a field, and directions in which it slides are pinned. That can leave one cell's modulus a fifth too high. The moduli are Voigt's averages, an upper bound. Neighbours are counted within 1.32 times the cation's usual distance to its three nearest anions, and their means are over the cations. The mean bond length averages each kind of bond's median. The formation energy is from the elements' crystals and molecules, whose runs had their own cutoff and k-meshes, with no correction. The electrons' responses are plain r²SCAN's. The spectrum is of independent electrons on a finer mesh, with the empty bands raised by HSE06's shift. Tauc's line is fitted where α is 30,000 to 200,000 per cm, and no gap is given where it ends well below the cells' lowest transitions. The index is at 633 nm, from ε∞ in a finite field, with that spectrum's dispersion.", "check_against_measurements": {"summary": "Against measurements on dense films and bulk glasses of oxides and oxynitrides, this method's mean error, and its root-mean-square error in a change, were: density 1% low and 5% (45 cases); Young's modulus 18% low and 21% (29 cases); index 1% high and 3% (34 cases); dielectric constant κ 3% low and 37% (76 cases); Tauc gap 13% low and 23% (31 cases, and 1 with no value). Over amorphous materials of all sorts, they were 1% high and 2% for 50 bond lengths, and 1% high and 13% for 53 coordination numbers. No formation energy or thermal conductivity was compared.", "properties": {"density": {"bar": "met", "least_change_taken_as_resolved": "12%"}, "Young's modulus": {"bar": "missed, with an error in a change of 21% (23% among films), against a bar of 11% and 64% for predicting no change", "least_change_taken_as_resolved": "26%"}, "refractive index": {"bar": "missed, with an error in a change of 4.1% among films, against a bar of 3.5% and 19% for predicting no change", "least_change_taken_as_resolved": "7%"}, "dielectric constant κ": {"bar": "missed, with an error in a change of 37% (45% among films), against a bar of 15% and 90% for predicting no change", "least_change_taken_as_resolved": "57%"}, "Tauc gap": {"bar": "missed, with an error in a change of 23%, against a bar of 9% and 39% for predicting no change", "least_change_taken_as_resolved": "26%"}, "mean bond length": {"bar": "missed, with an error in a change of 2.7% among films, against a bar of 2% and 22% for predicting no change", "least_change_taken_as_resolved": "4%"}, "mean coordination number": {"bar": "missed, with an error in a change of 13% (15% among films), against a bar of 10% and 69% for predicting no change", "least_change_taken_as_resolved": "17%"}}}, "atoms_in_the_cell": {"Al": 12, "Hf": 17, "La": 8, "O": 64}, "density_g_per_cm3": 7.005, "youngs_modulus_gpa": 121.422, "mean_coordination": 5.811, "mean_bond_length_angstrom": 2.133, "formation_energy_ev_per_atom": -3.586, "static_dielectric_constant": 17.709, "refractive_index": 1.968, "tauc_gap_ev": 5.633, "bulk_modulus_gpa": 85.516, "shear_modulus_gpa": 48.055, "electronic_dielectric_constant": 3.777, "hse06_gap_between_levels_at_gamma_ev": 5.368, "failures": [], "structure_from_the_learned_potential": {"cubic_cell_side_angstrom": 10.924, "positions_angstrom": {"Al": [[8.384, 7.64, 6.354], [6.264, 8.244, 8.65], [1.431, 9.634, 6.219], [6.072, 10.548, 10.47], [3.222, 8.224, 4.408], [9.747, 2.836, 1.294], [2.09, 4.06, 8.501], [3.73, 5.998, 7.094], [0.354, 7.061, 5.554], [9.603, 10.138, 4.997], [5.467, 7.554, 5.908], [2.003, 5.49, 4.007]], "Hf": [[4.608, 0.831, 2.341], [1.184, 7.605, 9.096], [0.223, 5.194, 1.544], [7.517, 2.598, 4.286], [0.146, 8.414, 2.868], [4.861, 5.452, 2.815], [0.718, 1.431, 7.207], [5.554, 8.595, 2.507], [3.099, 0.451, 8.95], [6.948, 5.508, 8.374], [10.096, 4.407, 6.394], [9.79, 4.587, 9.76], [0.381, 10.821, 10.857], [3.957, 6.286, 10.441], [6.347, 2.064, 8.086], [3.056, 9.217, 0.445], [9.114, 7.75, 10.625]], "La": [[3.934, 2.801, 5.482], [6.769, 3.384, 0.54], [2.633, 3.08, 0.786], [8.419, 10.758, 1.997], [6.481, 10.466, 5.469], [8.324, 6.039, 3.418], [8.946, 10.412, 8.457], [0.847, 1.328, 3.591]], "O": [[1.707, 2.133, 5.596], [8.171, 5.937, 10.124], [5.619, 6.776, 9.406], [1.803, 9.452, 9.608], [6.087, 10.457, 1.299], [6.381, 2.727, 6.075], [6.402, 6.746, 2.381], [4.822, 2.09, 0.874], [4.67, 4.925, 0.931], [4.648, 7.992, 0.614], [7.097, 9.211, 9.849], [9.38, 8.068, 1.675], [5.595, 8.835, 7.169], [4.541, 1.379, 7.865], [7.231, 9.368, 3.369], [8.701, 4.574, 7.928], [8.849, 4.021, 4.82], [3.963, 7.24, 3.058], [4.43, 10.159, 9.922], [2.278, 7.322, 10.908], [3.779, 9.91, 2.241], [5.513, 5.929, 6.94], [10.567, 1.198, 1.195], [10.633, 6.381, 3.037], [3.611, 4.762, 4.328], [1.148, 9.414, 1.362], [3.683, 7.193, 5.824], [2.121, 5.091, 2.26], [0.009, 0.57, 9.0], [0.4, 3.794, 0.007], [10.181, 8.241, 8.999], [10.907, 10.733, 6.091], [10.32, 8.402, 4.769], [0.148, 3.308, 2.543], [9.161, 4.677, 1.442], [9.473, 9.921, 10.815], [0.427, 4.728, 8.265], [10.075, 2.487, 6.871], [3.132, 4.368, 7.116], [8.495, 0.737, 4.601], [3.031, 1.86, 3.009], [9.669, 6.458, 6.182], [0.836, 5.248, 5.373], [4.962, 8.88, 4.554], [2.955, 4.539, 9.949], [7.1, 7.175, 5.248], [7.714, 7.431, 7.966], [2.994, 6.725, 8.528], [8.535, 9.39, 6.242], [10.331, 10.306, 3.327], [8.911, 2.953, 10.509], [2.388, 0.639, 0.013], [1.656, 7.271, 4.144], [10.731, 6.397, 10.655], [1.082, 8.025, 6.928], [2.168, 9.653, 4.655], [6.194, 3.83, 9.143], [6.744, 1.135, 9.917], [5.773, 1.311, 3.854], [2.052, 2.272, 8.585], [8.219, 2.255, 2.245], [7.4, 0.598, 7.36], [2.252, 10.743, 7.303], [6.397, 4.161, 3.315]]}}, "structure_relaxed_by_dft": {"cubic_cell_side_angstrom": 10.92, "positions_angstrom": {"Al": [[8.375, 7.639, 6.344], [6.261, 8.234, 8.65], [1.422, 9.632, 6.212], [6.068, 10.542, 10.469], [3.223, 8.237, 4.394], [9.752, 2.84, 1.273], [2.099, 4.054, 8.502], [3.726, 5.992, 7.077], [0.35, 7.059, 5.533], [9.588, 10.145, 4.988], [5.458, 7.554, 5.899], [2.021, 5.504, 3.999]], "Hf": [[4.598, 0.822, 2.352], [1.198, 7.605, 9.086], [0.213, 5.198, 1.547], [7.518, 2.598, 4.281], [0.139, 8.42, 2.863], [4.87, 5.457, 2.809], [0.72, 1.428, 7.218], [5.564, 8.595, 2.513], [3.091, 0.439, 8.945], [6.951, 5.501, 8.36], [10.106, 4.409, 6.385], [9.791, 4.594, 9.742], [0.387, 10.812, 10.855], [3.961, 6.284, 10.434], [6.333, 2.057, 8.101], [3.059, 9.21, 0.447], [9.11, 7.737, 10.628]], "La": [[3.949, 2.787, 5.471], [6.768, 3.404, 0.549], [2.618, 3.066, 0.791], [8.418, 10.759, 1.982], [6.459, 10.479, 5.498], [8.322, 6.024, 3.437], [8.96, 10.379, 8.443], [0.815, 1.35, 3.614]], "O": [[1.713, 2.136, 5.608], [8.165, 5.923, 10.109], [5.627, 6.763, 9.409], [1.81, 9.461, 9.599], [6.08, 10.446, 1.303], [6.395, 2.711, 6.084], [6.407, 6.747, 2.387], [4.819, 2.097, 0.907], [4.686, 4.934, 0.922], [4.656, 7.986, 0.612], [7.099, 9.205, 9.851], [9.364, 8.063, 1.683], [5.593, 8.828, 7.169], [4.532, 1.363, 7.838], [7.239, 9.379, 3.38], [8.709, 4.584, 7.904], [8.854, 4.009, 4.814], [3.956, 7.237, 3.051], [4.428, 10.159, 9.928], [2.277, 7.324, 10.889], [3.775, 9.892, 2.244], [5.509, 5.934, 6.94], [10.556, 1.2, 1.187], [10.633, 6.382, 3.048], [3.622, 4.763, 4.323], [1.146, 9.397, 1.359], [3.674, 7.188, 5.806], [2.117, 5.098, 2.251], [0.009, 0.557, 8.999], [0.378, 3.783, 0.015], [10.184, 8.22, 8.997], [10.893, 10.736, 6.091], [10.326, 8.418, 4.768], [0.15, 3.308, 2.541], [9.149, 4.672, 1.454], [9.485, 9.898, 10.814], [0.439, 4.727, 8.255], [10.076, 2.491, 6.865], [3.144, 4.356, 7.12], [8.495, 0.749, 4.605], [3.006, 1.843, 3.009], [9.657, 6.455, 6.145], [0.85, 5.257, 5.363], [4.965, 8.877, 4.546], [2.939, 4.542, 9.957], [7.088, 7.169, 5.245], [7.716, 7.431, 7.96], [3.001, 6.724, 8.516], [8.524, 9.386, 6.225], [10.326, 10.311, 3.319], [8.906, 2.965, 10.492], [2.387, 0.638, 0.021], [1.654, 7.287, 4.126], [10.722, 6.385, 10.663], [1.08, 8.021, 6.917], [2.191, 9.676, 4.661], [6.197, 3.832, 9.137], [6.72, 1.149, 9.939], [5.74, 1.309, 3.884], [2.049, 2.266, 8.6], [8.215, 2.246, 2.237], [7.382, 0.574, 7.39], [2.239, 10.735, 7.297], [6.397, 4.145, 3.299]]}}, "run_times": ["melt and quench on the learned potential PET-MAD-S 1.6 (with VASP's single points, to correct its pressure), 6 runs (98 to 101 atoms): 5,549 to 7,943 s each on 4 vCPUs (AMD EPYC).", "r²SCAN+rVV10 relaxation in VASP, 6 runs (98 to 101 atoms): 425 to 857 s each on 16 vCPUs (AMD EPYC, Intel Xeon).", "r²SCAN response to a field in VASP, 4 runs (98 to 101 atoms): 1,602 to 2,113 s each on 16 vCPUs (AMD EPYC, Intel Xeon).", "r²SCAN+rVV10 force constants in VASP, 4 runs (98 to 101 atoms): 799 to 1,215 s each on 16 vCPUs (AMD EPYC, Intel Xeon).", "r²SCAN+rVV10 elastic constants in VASP, 6 runs (98 to 101 atoms): 1,181 to 2,181 s each on 16 vCPUs (AMD EPYC, Intel Xeon).", "HSE06 levels in VASP, 4 runs (98 to 101 atoms): 300 to 392 s each on 16 vCPUs (AMD EPYC).", "r²SCAN optical spectrum in VASP, 4 runs (98 to 101 atoms): 671 to 1,626 s each on 16 vCPUs (AMD EPYC, Intel Xeon)."]}